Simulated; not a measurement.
{"formula": "FeCr2O8(NO2)", "space_group": "C2/m", "property": "electric field gradients and quadrupole couplings", "method": {"name": "r²SCAN+U+rVV10 (U = 2.5 eV on Fe and 1 eV on Cr)", "program": "dft", "known_error": "In our tests on 74 crystals, none a known magnet or with a U, 83 quadrupole couplings lay typically 10% from the measured ones, but small ones can be far off, and in four salts with nearly degenerate d orbitals Fe's Mössbauer splittings were mostly 1.6 to 3 times too large."}, "notes": ["The gradients are for atoms at rest. Vzz is the tensor's principal value of largest size. A coupling is the size of eQVzz/h, for the isotope's tabulated quadrupole moment Q (Stone, IAEA, INDC(NDS)-0833, 2021). A site's number counts its element's sites in the structure's order.", "The gradients are those of the magnetic state, whose order, uneven filling of the orbitals or slight distortion can give a site a gradient or an asymmetry that the structure's symmetry forbids. Where it makes a site's atoms differ, the largest is given. An NQR line leaves out the hyperfine field of that order, which would split it.", "The remaining notes are on the crystal's structure and ground state.", "In our tests on oxides, the gap in r²SCAN with a U missed measured ones by 0.5 eV on average, and was about as often too wide as too narrow.", "r²SCAN+U+rVV10 can choose the wrong magnetic order, or give one to a crystal that really has none."], "caution": "Some of these results are doubtful; see the notes after them.", "values": {"sites": {"Fe": {"Vzz_1e21_V_per_m2": 1.57, "asymmetry": 0.1}, "Cr": {"Vzz_1e21_V_per_m2": 1.12, "asymmetry": 0.01, "isotope": "53Cr", "quadrupole_coupling_size_MHz": 4.08, "highest_NQR_line_MHz": 2.04}, "N": {"Vzz_1e21_V_per_m2": -0.22, "asymmetry": 0.82, "Vzz_axis": "at 48° to its shortest bond (to O)", "isotope": "14N", "quadrupole_coupling_size_MHz": 0.109, "highest_NQR_line_MHz": 0.104}, "O1": {"Vzz_1e21_V_per_m2": 13.0, "asymmetry": 0.05, "isotope": "17O", "quadrupole_coupling_size_MHz": 8.02, "highest_NQR_line_MHz": 2.41}, "O2": {"Vzz_1e21_V_per_m2": 3.74, "asymmetry": 0.56, "isotope": "17O", "quadrupole_coupling_size_MHz": 2.32, "highest_NQR_line_MHz": 0.659}, "O3": {"Vzz_1e21_V_per_m2": 1.96, "asymmetry": 0.23, "isotope": "17O", "quadrupole_coupling_size_MHz": 1.21, "highest_NQR_line_MHz": 0.36}, "O4": {"Vzz_1e21_V_per_m2": 5.05, "asymmetry": 0.45, "isotope": "17O", "quadrupole_coupling_size_MHz": 3.13, "highest_NQR_line_MHz": 0.904}}}, "structure": {"cell": {"a": 8.475, "b": 5.535, "c": 7.637, "beta": 104.39}, "sites": [["Fe", "2a", 0, 0, 0], ["Cr", "4i", 0.4046, 0, 0.2003], ["N", "2c", 0, 0, 0.5], ["O", "4i", 0.1343, 0, 0.5611], ["O", "4i", 0.2415, 0, 0.0313], ["O", "4i", 0.3497, 0, 0.3843], ["O", "8j", -0.0145, 0.2513, 0.8085]], "relaxed_in": "r²SCAN+U+rVV10 (U = 2.5 eV on Fe and 1 eV on Cr)", "starting_structure": "a calculated one from the Alexandria database"}, "ground_state": {"method": "r²SCAN+U+rVV10", "program": "dft", "energy_above_hull_meV_per_atom": 65, "magnetic_order": "antiferromagnetic"}, "notes_on_the_results": {"notes": ["By Löwdin's projections, N's p orbital along the axis of Vzz holds 1.03 electrons, and the two across it 1.04 each on average. These counts move charge from anions to cations, so they compare only between sites with like neighbours, and to about 0.03 electron. In our tests an imbalance of under 0.2 electron followed the gradient poorly.", "Where the asymmetry is near 1, Vzz's sign and axis say little."]}, "run_times": {"this_property": ["r²SCAN+U+rVV10 single point with electric field gradients (28 atoms, 120 k-points, spin-polarised): 30 s on 16 vCPUs (AMD EPYC).", "r²SCAN+U+rVV10 single point (28 atoms, 120 k-points, spin-polarised): 40 s on 16 vCPUs (AMD EPYC).", "Together these used 19 vCPU-minutes."]}}